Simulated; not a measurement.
{"formula": "In0.489Ga0.511As", "space_group": "F-43m", "property": "random alloy", "of": {"alloy": "In1-xGaxAs", "x": 0.511}, "method": {"name": "r²SCAN+rVV10 on a special quasirandom cell of 90 atoms, at 0 K and without the entropy of mixing; the gap is HSE06's without spin–orbit coupling, self-consistent on one k-point, plus what a dense mesh adds in the end members, and with degenerate band edges averaged", "program": "The DFT code, and icet 4.0 for the arrangement", "known_error": "In our tests on 14 alloys of tetrahedral semiconductors, the gap (with spin–orbit coupling, where that was calculated) was on average 0.2 eV narrower than the measured one (mostly at low temperature); outside the nitrides the bowing was on average 0.1 eV off, and usually too small; and six alloys' interaction parameters lay on average 0.03 eV from those fitted to phase diagrams, usually above."}, "notes": ["The gap with spin–orbit coupling is HSE06's, less the 0.10 eV that the coupling takes from the end members' gaps in r²SCAN+rVV10, in proportion.", "The distances are means over each shared site's 4 nearest atoms.", "The formation energy is relative to fcc In, α-Ga and grey As.", "Our list of phases has no other structure of this formula, so none was compared."], "structure": {"cell": {"a": 5.858}, "sites": [[{"In": 0.489, "Ga": 0.511}, "4a", 0, 0, 0], ["As", "4c", 0.25, 0.25, 0.25]], "relaxed_in": "r²SCAN+rVV10", "starting_structure": "one between the relaxed InAs and GaAs, both begun in the structure of InAs, which is a measured one from the Crystallography Open Database"}, "values": {"band_gap_eV": 0.81, "band_gap_with_spin_orbit_eV": 0.71, "gap_type": "direct", "valence_top_at": "Γ", "conduction_bottom_at": "Γ", "bowing_at_this_x_eV": 0.54, "end_members_gaps_in_this_structure_eV": {"InAs": 0.43, "GaAs": 1.45}, "mixing_energy_meV_per_atom": 18.1, "interaction_parameter_eV_per_shared_site": 0.145, "formation_energy_eV_per_atom": -0.383, "density_g_per_cm3": 5.51, "volume_Å3_per_atom": 25.13, "volume_above_vegards_law_percent": -0.1, "mean_nearest_neighbour_distances_Å": {"In–As": 2.61, "Ga–As": 2.47}}, "ground_state": {"method": "r²SCAN+rVV10", "program": "dft", "energy_above_hull_meV_per_atom": 18}, "notes_on_the_results": {"notes": ["The structure is the supercell's average, in InAs's symmetry, and the atoms lie up to 0.24 Å from its sites. A learned potential took the relaxation's first steps, and DFT finished it."]}, "run_times": {"this_property": ["The learned potential PET-MAD, first guess at the structure, which DFT may not use, 2 runs (2 atoms): 10 to 12 s each on 4 vCPUs.", "r²SCAN+rVV10 single point, 8 runs (2 atoms): from 2 s (6×6×6 k-mesh, light settings) to 12 s (6×6×6 k-mesh, spin-polarised) on 4 vCPUs, summing to 37 s.", "r²SCAN+rVV10 relaxation, 2 runs (2 atoms, 4 steps): 4 s (7×7×7 k-mesh) and 22 s (12×12×12 k-mesh) on 4 vCPUs.", "r²SCAN+rVV10 relaxation (90 atoms, 2×2×2 k-mesh, 4 steps): 16 min on 16 vCPUs (Intel Xeon).", "r²SCAN+rVV10 single point with band energies, 7 runs (2 atoms): from 1 s (6×6×6 k-mesh, bands at 2 k-points) to 5 s (7×7×7 k-mesh, bands at 8 k-points) on 4 vCPUs, summing to 20 s.", "r²SCAN+rVV10 single point with band energies (90 atoms, 1 k-point, bands at 5 k-points): 9.0 min on 16 vCPUs (AMD EPYC).", "The learned potential PET-MAD, relaxations of the shaken end members, with the choice of their supercell (90 atoms): 44 s on 4 vCPUs (AMD EPYC).", "HSE06 single point with band energies, 4 runs (2 atoms, bands at 4 k-points): from 11 s to 23 s (both of those: 7×7×7 k-mesh) on 16 vCPUs (AMD EPYC), summing to 71 s.", "icet and the learned potential PET-MAD, search for a special quasirandom structure, and its relaxation to start DFT from (90 atoms): 29 s on 4 vCPUs (Intel Xeon).", "r²SCAN+rVV10+SOC single point with band energies, 2 runs (2 atoms, 45 k-points, bands at 4 k-points): 6 s each on 4 vCPUs (AMD EPYC).", "HSE06 single point with unfolded bands (90 atoms, 1 k-point, bands at 2 k-points): 29 min on 32 vCPUs (AMD EPYC).", "Together these used 23 vCPU-hours.", "Its runs, timed or not, include those on its pure end members."]}}